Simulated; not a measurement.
{"formula": "Sr3MnO5", "space_group": "I4/mcm", "property": "relaxed structure and formation energy", "method": {"name": "r²SCAN+U (U = 1.7 eV on Mn)", "program": "dft", "known_error": "On oxides and halides with a U in our tests, it missed measured formation enthalpies by 0.03 eV per atom and volumes by 1% on average. Its competing phases and elements may have used one too. Put on one zero, their energies agreed within 0.13 meV per atom in nine of ten, but about one magnetic run in fifty ended in another state."}, "notes": ["A learned potential took the relaxation's first steps, and DFT finished it. No distortion of lower symmetry was looked for, except any that an order of spins or orbitals brings, so the crystal may be unstable against one.", "The hull is built from a list of measured and predicted phases of these elements, in the same method. Most of those were relaxed by a learned potential and then loosely by DFT, which in a few left the potential's cell as it was.", "The energies of the metals with a U, and of O₂, F₂ and Cl₂, each have a shift that is fitted to measured formation enthalpies.", "A label such as Sr1 counts that element's sites, in the structure's order.", "The formation energy is relative to fcc Sr (ferromagnetic in r²SCAN, unlike the real metal; the moments lower that metal by about 8 meV per Sr atom), Mn's fitted energy and O₂'s fitted energy.", "Our list of phases has no other structure of this formula, so none was compared.", "In our tests on oxides, the gap in r²SCAN with a U missed measured ones by 0.5 eV on average, and was about as often too wide as too narrow.", "r²SCAN+U can choose the wrong magnetic order, or give one to a crystal that really has none."], "caution": "Some of these results are doubtful; see the notes after them.", "values": {"formation_energy_eV_per_atom": -2.678, "energy_above_hull_meV_per_atom": 130, "band_gap_eV": 1.49, "gap_is_direct": false, "least_direct_gap_eV": 1.54, "density_g_per_cm3": 4.97, "volume_Å3_per_atom": 14.76, "magnetic_order": "antiferromagnetic", "kind_of_order_is_decided_in_this_method": true, "net_moment_μB_per_formula_unit": 0.0, "dimensions_of_bonding": 3, "is_polar": false, "nearest_neighbours_Å": {"Mn–O": 1.77, "Sr–O": 2.47}, "neighbours": {"Sr1": "10 O (2 at 2.87 and 8 at 2.89 Å)", "Sr2": "8 O (2 at 2.47, 2 at 2.51 and 4 at 2.73 Å)", "Mn": "4 O at 1.77 Å [MnO₄ tetrahedron, angles 96 to 116°]", "O1": "6 Sr (4 at 2.51 and 2 at 2.87 Å)", "O2": "1 Mn at 1.77 Å and 5 Sr (1 at 2.47, 2 at 2.73 and 2 at 2.89 Å)"}, "shortest_distances_of_other_pairs_Å": {"Sr–Mn": 3.33, "Sr–Sr": 3.39}, "lowest_mixture_of_other_formulas": [{"formula": "Sr2MnO4", "space_group": "I4/mmm", "share_of_atoms": 0.778, "formation_energy_eV_per_atom": -2.74, "structure_is_from": "the Materials Project"}, {"formula": "SrO", "space_group": "Fm-3m", "share_of_atoms": 0.222, "formation_energy_eV_per_atom": -3.05, "structure_is_from": "the Materials Project"}], "energy_above_that_mixture_meV_per_atom": 130}, "structure": {"cell": {"a": 6.804, "c": 11.475}, "sites": [["Sr", "4a", 0, 0, 0.25], ["Sr", "8h", 0.1761, 0.6761, 0], ["Mn", "4b", 0, 0.5, 0.25], ["O", "4c", 0, 0, 0], ["O", "16l", 0.1366, 0.6366, 0.3527]], "relaxed_in": "r²SCAN+U (U = 1.7 eV on Mn)", "before_relaxation": {"source": "a guess, made by putting other elements into a known structure and scaling its cell", "space_group": "I4/mcm", "cell": {"a": 6.921, "c": 11.424}, "sites": [["Sr", "4a", 0, 0, 0.25], ["Sr", "8h", 0.1784, 0.6784, 0], ["Mn", "4b", 0, 0.5, 0.25], ["O", "4c", 0, 0, 0], ["O", "16l", 0.1306, 0.6306, 0.3487]]}}, "notes_on_the_results": {"notes": ["Through its 10 O, Sr1 shares faces with 8 Sr, edges with 4 Sr and 4 Mn, and corners with 10 Sr. Through its 8 O, Sr2 shares faces with 9 Sr, edges with 2 Mn, and corners with 6 Sr and 2 Mn. Through its 4 O, Mn shares edges with 8 Sr, and corners with 4 Sr.", "Occupations of the d shells' natural orbitals, out of 1 for each spin, with U = 1.7 eV on Mn: Mn, majority 1.00, 0.99, 0.98, 0.49 × 2 and minority 0.32 × 2, 0.22, 0.19, 0.17.", "The electrons with a U may settle in several states, and this is the lowest that a search found in this cell.", "The band gap is indirect, from Γ to a point near k = (0.3, 0.3, 0). The least direct gap lies at a point near k = (0.14, 0.14, 0). Here k is in the reciprocal axes of the conventional cell."]}, "run_times": {"relaxation_and_ground_state": ["The learned potential PET-OMat, first guess at the structure, which DFT may not use (18 atoms): 9 s on 4 vCPUs (AMD EPYC).", "r²SCAN+U single point, 15 runs: from 7 s (18 atoms, 3×3×3 k-mesh, light settings) to 41 s (18 atoms, 144 k-points, spin-polarised) on 4 vCPUs (AMD EPYC), summing to 4.9 min.", "r²SCAN+U single point (36 atoms, 16 k-points, spin-polarised, light settings): 12 s on 16 vCPUs (AMD EPYC).", "r²SCAN+U search for the lowest filling of the orbitals, 2 runs (18 atoms, 16 k-points, spin-polarised, light settings): 14 to 25 s each on 4 vCPUs (AMD EPYC).", "r²SCAN+U relaxation (18 atoms, 32 k-points, spin-polarised, 5 steps): 13 s on 16 vCPUs (AMD EPYC).", "r²SCAN+U single point with band energies, 2 runs (18 atoms, 144 k-points, spin-polarised): 25 s (bands at 21 k-points) and 28 s (bands at 43 k-points) on 16 vCPUs (AMD EPYC).", "Together these used 44 vCPU-minutes."]}}